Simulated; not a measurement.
{"formula": "ScTi2Ru3", "space_group": "P4/mmm", "property": "Bader charges", "method": {"name": "r²SCAN, with Bader's analysis of the density", "program": "our DFT code", "known_error": "In our tests on over 100 crystals, our DFT code's and VASP's mean charges of an element differed by 0.01 e in the median, and by about 0.3 e at most, in perchlorates, where our DFT code's match a calculation with all the electrons."}, "notes": ["Sites are numbered by element in the order of the structure's list, and are given only where an element's atoms differ by 0.05 e or more.", "A Bader charge is not an oxidation state: in a salt it's usually smaller, and in an alloy it also counts how the atoms share the space.", "Our own script averages the atoms' charges, and gives any maximum of the density on a bond between two like atoms of a non-metal or metalloid to those atoms.", "Electrons between the atoms, as in an electride, count as an atom's unless the density has a maximum there."], "values": {"mean_charges_e": {"Sc": 1.48, "Ti": 1.44, "Ru": -1.46}, "charges_of_unlike_sites_e": {"Ru1": -1.37, "Ru2": -1.5}, "mean_basin_volumes_Å3": {"Sc": 9.8, "Ti": 9.2, "Ru": 20.6}}, "structure": {"cell": {"a": 3.097, "c": 9.394}, "sites": [["Sc", "1a", 0, 0, 0], ["Ti", "2g", 0, 0, 0.3351], ["Ru", "1d", 0.5, 0.5, 0.5], ["Ru", "2h", 0.5, 0.5, 0.1807]], "relaxed_in": "r²SCAN", "starting_structure": "a calculated one from the Open Quantum Materials Database"}, "ground_state": {"method": "r²SCAN", "program": "our DFT code", "energy_above_hull_meV_per_atom": 0, "magnetic_order": "none"}, "run_times": {"this_property": ["Our DFT code, r²SCAN single point with Bader charges (6 atoms, 968 k-points): 14 s on 4 vCPUs (AMD EPYC)."]}}